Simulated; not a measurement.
{"formula": "Rb2KAgO2", "space_group": "Pnnm", "property": "spin–orbit splittings at the band edges", "method": {"name": "r²SCAN with spin–orbit coupling", "program": "dft", "known_error": "In our tests on 11 semiconductors with no atom heavier than tellurium, r²SCAN's split-off energies were typically 5% under the measured ones (in Carrier and Wei, arXiv:cond-mat/0403409), while its gaps are usually too narrow, and its spin splittings have had only one test against measurement (Sakano et al., arXiv:1205.3005)."}, "notes": ["The bands, and so the gap, were made self-consistent with spin–orbit coupling, with no atom moved.", "The crystal has an inversion, which with time reversal keeps every level twofold, so no band's spins are split.", "Coordinates of k are in the reciprocal axes of the conventional cell.", "The remaining notes are on the crystal's structure and ground state.", "r²SCAN+rVV10 puts Cu's and Ag's filled d levels too high, so such a compound's gap is typically 0.8 to 1.5 eV too narrow, and can close."], "structure": {"cell": {"a": 6.015, "b": 11.112, "c": 4.175}, "sites": [["Rb", "4g", 0.3617, 0.2518, 0], ["K", "2a", 0, 0, 0], ["Ag", "2c", 0, 0.5, 0], ["O", "4g", 0.2648, 0.6117, 0]], "relaxed_in": "r²SCAN+rVV10", "starting_structure": "a calculated one, made by putting other elements into a structure from the Materials Project or the Crystallography Open Database and relaxing it with the learned potential PET-OMat"}, "values": {"r²SCAN_gap_without_the_coupling_eV": 2.06, "r²SCAN_gap_with_the_coupling_eV": 2.05, "valence_top_at": "zone-boundary point k = (0, 0.5, 0.5)", "conduction_bottom_at": "Γ", "valence_spin_splitting_meV": 0, "valence_spin_splitting_coefficient_α_eV_Å": 0, "conduction_spin_splitting_meV": 0, "conduction_spin_splitting_coefficient_α_eV_Å": 0}, "ground_state": {"method": "r²SCAN+rVV10", "program": "dft", "energy_above_hull_meV_per_atom": 35, "magnetic_order": "none"}, "notes_on_the_results": {"notes": ["Without the coupling, neither edge is a threefold level that lies clear of the other bands, so no split-off energy is given."]}, "run_times": {"this_property": ["r²SCAN single point, 2 runs (12 atoms): 10 s (32 k-points) and 17 s (140 k-points) on 4 vCPUs (Intel Xeon).", "r²SCAN single point with band energies, 2 runs (12 atoms, 32 k-points): 15 s (bands at 15 k-points) and 19 s (bands at 65 k-points) on 4 vCPUs (Intel Xeon).", "r²SCAN+SOC single point with band energies (12 atoms, 32 k-points, with a search for the band edges over many further k-points): 25 s on 16 vCPUs (Intel Xeon).", "Together these used 11 vCPU-minutes."]}}